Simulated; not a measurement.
{"step": "MoO2Br2* + H* → MoO2Br* + HBr*", "covered_by": "H*, 20 in the cell, or 14.8 a nm²", "face": "Mo₃Si(110)", "about": "Part of a network of reactions for the thermal atomic layer deposition of Mo3Si on itself. The slab was cut from the crystal at rev-vdW-DF2's lattice (a = 4.891 Å), and is 6.7 Å thick, with its lowest 44% of atoms held and Si outermost. In rev-vdW-DF2 it had the lowest surface energy of 15 endings of 5 low-index faces that aren't polar, each in its smallest cell, at chemical potentials midway between those of the film's equilibria with its two neighbouring solids. In rev-vdW-DF2's tests of this slab with Cl, CO and an adatom, a finer k-mesh than the energies' moved an energy of adsorption by up to 0.008 eV (0.5%), a wider cell (where the site was the same) by 0.005 eV (0.3%), and more held layers by 0.05 eV (3.1%), where the percentages are of those energies' mean size.", "method": "Plane-wave PAW DFT in our DFT code. rev-vdW-DF2 made the structures and vibrations, from starts that learned potentials proposed, and r²SCAN+rVV10, optB88-vdW and RPBE are single points on those structures. optB88-vdW is close kin to rev-vdW-DF2, so their agreement shows little. RPBE has no dispersion, so it binds large fragments too weakly, to the slab and to each other. A star marks what is adsorbed. Energies are electronic, with no zero-point energy unless they say so. PET-MAD ran with D3 dispersion. The slab is Mo48Si24, with its lowest 32 atoms held, in a cell of 1.35 nm² by 22.5 Å, with a dipole correction. Its k-mesh is 2×2 shifted for structures and 3×3 shifted for energies, which are extrapolated from a Gaussian smearing of 0.2 eV. Each energy had a search for lower electronic states. rev-vdW-DF2's also tested for a magnet, and the other methods have spin only where it found one. In a bond or a structure the slab's atoms are marked (s) and the layer's (l), and z is from the slab's highest atom under the layer alone. Atoms count as bonded within 1.22 times the sum of their covalent radii plus 0.1 Å, and hollows of different stacking aren't told apart. Wavenumbers are with the slab held still, so by the reduced mass the stretch of a bond to one of its atoms is too low, by up to about half where that atom is much the lighter. The layer is held still too, so the stretch of a heavy atom's bond to one of its light atoms can be several times too low. The layer's copies are spectators, and whatever the equation names is added to them. Every structure has that same count, which stay whole on the slab but are arranged anew, and its energy is taken against the layer alone, as its own search arranged it, which needn't be the lowest way. What is added can squeeze the spectators into the rest of a small cell, which can cost more than on a wide face at this coverage. Only a metal atom that is added, bare or in a complex, may bond to spectators, and not if one of its ligands is their like. Any other bond to one counts as another species, and so as another step. Whether such a layer would form, or last at a process's temperature, isn't tested here. Each reactant and product is at its lowest found, in a cell of its own with the whole layer. But MoO2Br2* was sought by landing the free molecule, so a lower form may lie behind a barrier. A path may pass through such a form, and the values still count from the given one.", "the_layer_alone_in_rev-vdW-DF2": {"copies_by_their_bonds": {"H to 1 Mo": 8, "H to 3 Mo": 7, "H to 1 Si": 4, "H to 1 Mo and 1 Si": 1}}, "search": "The learned potential PET-MAD began 18 scans and 40 guesses with the bonds half made, tried tops in 64 further arrangements of the spectators, and refined the lowest.", "known_errors": ["Against 15 barriers of small molecules on Ru, Rh, Ir and NiAl, derived from measurements (three are those of functionals that match molecular beams, one of them RPBE), the mean absolute error was 0.41 eV (46% of the mean size) in rev-vdW-DF2, 0.50 (55%) in r²SCAN+rVV10, 0.35 (39%) in optB88-vdW and 0.16 (18%) in RPBE. On average rev-vdW-DF2 put the 7 from the gas 0.56 eV (77%) too low, the 5 splittings on the surface 0.29 eV (31%) too low and the 3 recombinations 0.28 eV (22%) too high. In rev-vdW-DF2, 29 differences between them of over 0.2 eV (0.87 on average) were 58% off, and 86% had the right sign. So rev-vdW-DF2 missed our pass mark (0.2 eV and 25%, with differences under 50% off and 85% right in sign). RPBE met it. Trends between faces are barely tested. No measured case had a halogen, a precursor or a large ligand, or was on Mo or a silicide.", "In all 26 whole reactions that were checked against tabulated enthalpies (of metal halides, carbonyls and RuO₄), all four methods put the way from the gaseous precursor to the film too far uphill, by a mean 1.6 to 1.9 eV a molecule (47% to 57% of the mean size). Their spread doesn't show this error, and how it's shared among the steps is unknown.", "That check is of clean faces. Among spectators only two values were checked, water's binding among O on Ru and CO's barrier to burning among O on Rh (with 0.44 of a layer, against the measured 0.5), and the mean absolute error was 0.18 eV (20% of the mean size) in rev-vdW-DF2, 0.33 (37%) in r²SCAN+rVV10, 0.18 (21%) in optB88-vdW and 0.27 (30%) in RPBE. These are too few for a pass.", "A lower arrangement may exist. A fragment that is no step's reactant has seldom had such a start.", "Of 161 random states and tops on covered faces, a search twice as long from another seed found one lower by over 0.1 eV for 29 (18%), by 1.12 eV at most, and only a higher one for 25. It found one for 1 of the 2 that had none.", "In 14 random cases with no spin in the narrower cells, VASP's r²SCAN+rVV10 gave the saddles' heights over their two ends within 0.008 eV of this program's on average (1.0% of their mean size), and 0.04 eV at worst."], "outcome": "Its barrier is unknown, which doesn't show that the step is slow. At the top that was found, a spectator had reacted or been pushed off, or an atom of the slab had left its site. That may mean that the layer leaves it no room or reacts with it, or only that the search failed.", "doubts": ["Some of these results are doubtful; see the notes after them."], "notes_on_the_results": {"doubts": ["On PET-MAD 17 of 112 starts of MoO2Br2* on the clean face broke up, so it may split as it lands. Its state is only the lowest that stayed whole."]}, "run_times": ["a search for a fragment's layers with the learned potential PET-MAD (104 atoms): 1,509 s on 16 vCPUs (AMD EPYC).", "anneals by molecular dynamics, and relaxations with a learned potential, and not DFT (92 atoms): 93 s on one shared H100.", "relaxations with a learned potential, and not DFT (92 atoms): 1 s on one shared H100.", "rev-vdW-DF2 relaxation of a slab in our DFT code, 4 runs (92 atoms): 101 to 196 s each on 16 vCPUs (AMD EPYC).", "rev-vdW-DF2 single point on a slab in our DFT code, with a search for lower electronic states, 3 runs (92 to 98 atoms): 21 to 846 s each on 16 vCPUs (AMD EPYC, Intel Xeon).", "a search for a fragment's poses with the learned potential PET-MAD (77 atoms): 1,383 s on 16 vCPUs (AMD EPYC).", "a search for a step's saddles with the learned potential PET-MAD, 2 runs (78 to 98 atoms): 2,211 to 2,223 s each on 16 vCPUs (AMD EPYC).", "a search for a fragment's poses among spectators with the learned potential PET-MAD (97 atoms): 855 s on 16 vCPUs (Intel Xeon).", "rev-vdW-DF2 search for a saddle and its ends in our DFT code, with the learned potential PET-MAD choosing the steps (98 atoms): 1,071 s on 16 vCPUs (AMD EPYC).", "r²SCAN+rVV10 single point on a slab in our DFT code, with a search for lower electronic states, 2 runs (92 to 98 atoms): 191 to 529 s each on 16 vCPUs (AMD EPYC, Intel Xeon).", "optB88-vdW single point on a slab in our DFT code, with a search for lower electronic states, 2 runs (92 to 98 atoms): 77 to 97 s each on 16 vCPUs (AMD EPYC, Intel Xeon).", "RPBE single point on a slab in our DFT code, with a search for lower electronic states, 2 runs (92 to 98 atoms): 54 to 64 s each on 16 vCPUs (AMD EPYC, Intel Xeon).", "rev-vdW-DF2 force constants of an adsorbate by finite differences in our DFT code (98 atoms): 833 s on 16 vCPUs (Intel Xeon)."]}